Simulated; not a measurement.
{"formula": "MnPO4", "space_group": "C2/c", "property": "band gap", "method": {"name": "HSE06, without phonons or spin–orbit coupling", "program": "dft", "known_error": "In our tests on 44 magnetic insulators of 3d metals, HSE06 missed the measured gap, mostly an edge of absorption, by 0.7 eV on average, and was usually too wide."}, "notes": ["Excitations within a partly filled d shell can absorb light far below this gap.", "The remaining notes are on the crystal's structure and ground state.", "r²SCAN+U can choose the wrong magnetic order, or give one to a crystal that really has none."], "caution": "The crystal's structure or ground state is in some doubt; see the notes after the results.", "values": {"band_gap_eV": 3.31, "gap_type": "direct", "valence_top_at": "Γ", "conduction_bottom_at": "Γ", "least_direct_gap_eV": 3.31, "sizes_of_the_largest_moments_within_atomic_spheres_μB": {"Mn": 3.23}}, "structure": {"cell": {"a": 9.364, "b": 7.573, "c": 9.999, "beta": 113.73}, "sites": [["Mn", "8f", 0.2249, 0.0601, 0.4269], ["P", "8f", 0.0772, 0.2238, 0.0769], ["O", "8f", 0.1076, 0.2374, 0.4774], ["O", "8f", 0.1107, 0.1324, 0.9564], ["O", "8f", 0.1276, 0.4174, 0.0949], ["O", "8f", 0.1429, 0.1246, 0.2184]], "relaxed_in": "r²SCAN+U (U = 1.7 eV on Mn)", "starting_structure": "a calculated one from the Alexandria database"}, "ground_state": {"method": "r²SCAN+U", "program": "dft", "energy_above_hull_meV_per_atom": 64, "band_gap_eV": 1.81, "magnetic_order": "antiferromagnetic"}, "notes_on_the_results": {"notes": ["The remaining notes are on the crystal's structure and ground state.", "The crystal lies 64 meV per atom above another structure of this formula, one built by analogy with a form of MnAsO₄, in space group P2_1/c.", "In rougher runs, whose k-points may differ, another magnetic order lies only 1.7 meV per Mn above the one that is given, and has a gap in r²SCAN+U that is about 0.4 eV narrower."]}, "run_times": {"this_property": ["HSE06 single point with band energies (24 atoms, 30 k-points, bands at 4 k-points, spin-polarised): 2.3 min on 16 vCPUs (Intel Xeon)."]}}